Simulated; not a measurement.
{"formula": "CaTa2O6", "space_group": "P4_2/mnm", "property": "band gap", "method": {"name": "HSE06, without phonons or spin–orbit coupling, but for the values that name the coupling", "program": "dft"}, "notes": ["The change that spin–orbit coupling makes to the gap is from HSE06 made self-consistent with it."], "structure": {"cell": {"a": 4.864, "c": 9.561}, "sites": [["Ca", "2a", 0, 0, 0], ["Ta", "4e", 0, 0, 0.3327], ["O", "4f", 0.3246, 0.3246, 0], ["O", "8j", 0.2874, 0.2874, 0.3084]], "relaxed_in": "r²SCAN", "starting_structure": "a guess, made by putting other elements into another crystal's structure, and relaxing or resizing it with learned potentials"}, "values": {"band_gap_eV": 4.16, "gap_type": "direct", "valence_top_at": "Γ", "conduction_bottom_at": "Γ", "least_direct_gap_eV": 4.16, "band_gap_with_spin_orbit_eV": 4.17, "least_direct_gap_with_spin_orbit_eV": 4.17}, "measured": ["Measured on CaTa2O6 (phase not stated): band gap 4.0 eV."], "ground_state": {"method": "r²SCAN", "program": "dft", "energy_above_hull_meV_per_atom": 75, "band_gap_eV": 3.14, "band_gap_with_spin_orbit_eV": 3.14, "magnetic_order": "none"}, "notes_on_the_results": {"notes": ["The remaining notes are on the crystal's structure and ground state.", "The crystal lies 75 meV per atom above another structure of this formula, a measured one (COD 9012587) in space group Pnma."], "on_the_method": {"known_error": "In our tests on 35 oxides of early transition metals to which it gave over 4 eV, HSE06's gap was always wider than the measured one, mostly an edge of absorption, by 1.0 eV on average."}}, "run_times": {"this_property": ["HSE06 single point, 2 runs (18 atoms): 8 s (18 k-points) and 12 s (32 k-points) on 16 vCPUs (AMD EPYC).", "HSE06+SOC single point (18 atoms, 18 k-points): 40 s on 16 vCPUs (AMD EPYC).", "Together these used 16 vCPU-minutes."]}}